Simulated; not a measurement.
{"formula": "Fe2RhPd2", "space_group": "C2/m", "property": "relaxed structure and formation energy", "method": {"name": "r²SCAN", "program": "dft", "known_error": "On magnetic metals in our tests, it missed measured formation enthalpies by 0.08 eV per atom and volumes by 2% on average. Its competing phases and elements may have used any of our builds. Put on one zero, their energies agreed within 0.13 meV per atom in nine of ten, but about one magnetic run in fifty ended in another state."}, "notes": ["A learned potential took the relaxation's first steps, and DFT finished it. No distortion of lower symmetry was looked for, except any that an order of spins or orbitals brings, so the crystal may be unstable against one.", "The hull is built from a list of measured and predicted phases of these elements, in the same method. Most of those were relaxed by a learned potential and then loosely by DFT, which in a few left the potential's cell as it was.", "In our tests the cohesive energies of 22 transition metals missed by 0.4 eV per atom on average, and a compound carries its elements' errors in proportion.", "The states at the Fermi level are averaged over about 0.1 eV.", "The formation energy is relative to ferromagnetic bcc Fe, fcc Rh and fcc Pd (ferromagnetic in r²SCAN, unlike the real metal; the moments lower that metal by about 10 meV per Pd atom).", "Our list of phases has no other structure of this formula, so none was compared.", "r²SCAN puts the magnetic metals Cr, Fe and Co too low in energy beside many of their compounds, so one that has been made can seem unstable, most of all where that element is among its competing phases. In our tests, the formation energies of CoSb, Co₂P, Zr₂Co, HfCo₂, FeGe, FeSi and Cr₃Si lay about 0.1 to 0.2 eV per atom above measured ones, but those of Pt's alloys with Cr or Fe (CrPt₃, FePt, FePt₃ and Fe₃Pt) lay about as far below.", "The calculation leaves out spin–orbit coupling, which is strong on Rh, and can change or remove the moments, and with them the order and any gap.", "r²SCAN can give a metal moments that are too large, or that the real one lacks, and can choose the wrong order."], "values": {"formation_energy_eV_per_atom": -0.103, "energy_above_hull_meV_per_atom": 87, "cohesive_energy_eV_per_atom": 4.7, "band_gap_eV": 0.0, "states_at_fermi_level_per_eV_per_atom": 0.59, "unenhanced_sommerfeld_coefficient_mJ_per_K2_per_mol_of_atoms": 1.39, "density_g_per_cm3": 10.25, "volume_Å3_per_atom": 13.85, "magnetic_order": "ferromagnetic", "kind_of_order_is_decided_in_this_method": true, "net_moment_μB_per_formula_unit": 8.03, "dimensions_of_bonding": 3, "is_polar": false, "nearest_neighbours_Å": {"Fe–Fe": 2.58, "Fe–Pd": 2.6, "Fe–Rh": 2.63}, "neighbours": {"Fe": "3 Fe (1 at 2.58 and 2 at 2.91 Å), 6 Pd (4 at 2.60 and 2 at 2.83 Å) and 3 Rh (2 at 2.63 and 1 at 2.71 Å) [cuboctahedron]", "Rh": "6 Fe (4 at 2.63 and 2 at 2.71 Å) and 6 Pd (2 at 2.76 and 4 at 2.77 Å) [cuboctahedron]", "Pd": "6 Fe (4 at 2.60 and 2 at 2.83 Å), 3 Pd (1 at 2.68 and 2 at 2.74 Å) and 3 Rh (1 at 2.76 and 2 at 2.77 Å) [cuboctahedron]"}, "shortest_distances_of_other_pairs_Å": {"Rh–Rh": 3.96}, "lowest_mixture_of_other_formulas": [{"formula": "FePd2", "space_group": "I4/mmm", "share_of_atoms": 0.6, "formation_energy_eV_per_atom": -0.161, "structure_is_from": "Alexandria"}, {"formula": "FeRh", "space_group": "Pm-3m", "share_of_atoms": 0.4, "formation_energy_eV_per_atom": -0.235, "structure_is_from": "the Materials Project"}], "energy_above_that_mixture_meV_per_atom": 87}, "structure": {"cell": {"a": 8.039, "b": 3.959, "c": 5.607, "beta": 129.09}, "sites": [["Fe", "4i", 0.4101, 0, 0.2118], ["Rh", "2a", 0, 0, 0], ["Pd", "4i", 0.2066, 0, 0.6224]], "relaxed_in": "r²SCAN", "before_relaxation": {"source": "a calculated one from the Alexandria database", "space_group": "C2/m", "cell": {"a": 8.347, "b": 3.863, "c": 5.89, "beta": 132.12}, "sites": [["Fe", "4i", 0.4056, 0, 0.2039], ["Rh", "2a", 0, 0, 0], ["Pd", "4i", 0.2011, 0, 0.6109]]}}, "run_times": {"relaxation_and_ground_state": ["The learned potential PET-OMat, first guess at the structure, which DFT may not use (5 atoms): 6 s on 4 vCPUs (AMD EPYC).", "r²SCAN single point, 8 runs (5 atoms): from 9 s (600 k-points, light settings) to 28 s (600 k-points, spin-polarised, light settings) on 4 vCPUs (AMD EPYC), summing to 2.4 min.", "r²SCAN single point, 13 runs (spin-polarised): from 9 s (10 atoms, 300 k-points, light settings) to 53 s (20 atoms, 180 k-points, light settings) on 16 vCPUs (AMD EPYC), summing to 3.9 min.", "r²SCAN relaxation, 6 runs (spin-polarised): from 13 s (5 atoms, 560 k-points, 2 steps) to 40 s (10 atoms, 300 k-points, 7 steps) on 16 vCPUs (AMD EPYC), summing to 2.5 min.", "r²SCAN single point with band energies, 2 runs (5 atoms, 1,350 k-points, spin-polarised): 18 s (bands at 393 k-points) and 19 s (bands at 394 k-points) on 16 vCPUs (AMD EPYC).", "Together these used 2.0 vCPU-hours."]}}